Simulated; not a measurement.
{"formula": "Au4InSi", "space_group": "P-1", "property": "Bader charges", "method": {"name": "r²SCAN, with Bader's analysis of the density", "program": "our DFT code", "known_error": "In our tests on over 100 crystals, our DFT code's and VASP's mean charges of an element differed by 0.01 e in the median, and by about 0.3 e at most, in perchlorates, where our DFT code's match a calculation with all the electrons."}, "notes": ["Sites are numbered by element in the order of the structure's list, and are given only where an element's atoms differ by 0.05 e or more.", "A Bader charge is not an oxidation state: in a salt it's usually smaller, and in an alloy it also counts how the atoms share the space.", "Our own script averages the atoms' charges, and gives any maximum of the density on a bond between two like atoms of a non-metal or metalloid to those atoms.", "Electrons between the atoms, as in an electride, count as an atom's unless the density has a maximum there.", "The values leave out spin–orbit coupling."], "caution": "The crystal's structure or ground state is in some doubt; see the notes after the results.", "values": {"mean_charges_e": {"Au": -0.47, "In": 0.87, "Si": 0.99}, "charges_of_unlike_sites_e": {"Au1": -0.42, "Au2": -0.44, "Au3": -0.49, "Au4": -0.51}, "mean_basin_volumes_Å3": {"Au": 21.8, "In": 18.1, "Si": 12.3}}, "structure": {"cell": {"a": 4.732, "b": 7.537, "c": 7.073, "alpha": 100.05, "beta": 104.34, "gamma": 98.81}, "sites": [["Au", "2i", 0.2462, 0.4175, 0.0711], ["Au", "2i", 0.0755, 1.0648, 0.813], ["Au", "2i", 0.1354, 0.428, 0.6644], ["Au", "2i", 0.5179, 0.1545, 0.2614], ["In", "2i", 0.4253, 0.7839, 0.3043], ["Si", "2i", -0.0645, 0.7298, 0.6863]], "relaxed_in": "r²SCAN", "starting_structure": "a calculated one from the Alexandria database"}, "ground_state": {"method": "r²SCAN", "program": "our DFT code", "energy_above_hull_meV_per_atom": 7, "magnetic_order": "none"}, "notes_on_the_results": {"notes": ["The remaining notes are on the crystal's structure and ground state.", "The crystal's relaxation moved far from the starting structure."]}, "run_times": {"this_property": ["Our DFT code, r²SCAN single point with Bader charges (12 atoms, 396 k-points): 51 s on 16 vCPUs (Intel Xeon)."]}}